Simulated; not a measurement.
{"formula": "La3Ga5GeO14", "space_group": "P321", "property": "piezoelectric response", "method": {"name": "r²SCAN, from the Berry phases and stresses of strained cells, the Born charges and the vibrations at Γ, at 0 K", "program": "dft", "known_error": "In our tests of r²SCAN on three crystals like wurtzite, d₃₃ was 2 to 20% from the measured one, and a soft crystal's coefficients, or those whose electrons' and atoms' parts largely cancel, can be much further off."}, "notes": ["The remaining notes are on the crystal's structure and ground state.", "The gap in r²SCAN is typically 20 to 30% too narrow, by our tests."], "caution": "Some of these results are doubtful; see the notes after them.", "structure": {"cell": {"a": 8.234, "c": 5.067}, "sites": [["La", "3e", 0.4231, 0, 0], ["Ga", "2d", "1/3", "2/3", 0.4692], ["Ga", "3f", 0.7635, 0, 0.5], ["Ge", "1a", 0, 0, 0], ["O", "2d", "1/3", "2/3", 0.8245], ["O", "6g", 0.0785, 0.2122, 0.7731], ["O", "6g", 0.1491, 0.6946, 0.3064]], "relaxed_in": "r²SCAN", "starting_structure": "a guess, made by putting other elements into another crystal's structure, and relaxing or resizing it with learned potentials"}, "values": {"largest_longitudinal_e_C_per_m2": null, "largest_longitudinal_d_pC_per_N": null, "largest_shear_d_pC_per_N": null, "size_of_hydrostatic_d_pC_per_N": null, "largest_longitudinal_g_mV_m_per_N": null, "largest_thickness_coupling_k2_percent": null, "largest_shear_thickness_coupling_k2_percent": null, "largest_clamped_film_e31f_C_per_m2": null, "largest_harvesting_figure_GPa": null, "e_C_per_m2": null, "d_pC_per_N": null}, "ground_state": {"method": "r²SCAN", "program": "dft", "energy_above_hull_meV_per_atom": 0, "magnetic_order": "none"}, "notes_on_the_results": {"notes": ["No reliable coefficients were found. The lowest vibration at Γ has a frequency of 27i cm⁻¹, which is within its error of zero, so the calculation can't tell whether the crystal would distort. That vibration's kinetic energy is 68% O and 25% La."]}, "run_times": {"this_property": ["r²SCAN DFPT Γ-point phonons, permittivity and Born charges with their ground state (23 atoms, 36 k-points, further k-points of its own for the field's response): 75 s on 16 vCPUs (AMD EPYC)."]}}